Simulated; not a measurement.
{"material": "amorphous Co₆₀P₂₅Zr₁₅", "nominal_atomic_percent": {"Co": 60.0, "P": 25.0, "Zr": 15.0}, "how_its_cells_were_made": "The learned potential PET-OMat-S 1.0 cooled 4 melts of about 100 atoms (starting temperature 1800 to 2100 K) at 20 to 23 K/ps, with its pressure corrected to DFT's, to 45% of their starting temperature, and then to 300 K in a few ps. VASP, in r²SCAN at one k-point, with collinear spin from a ferromagnetic start, then relaxed each glass's atoms and volume at 0 K. So fast a quench leaves more disorder than a real glass has, and the composition may really crystallise or unmix.", "cell": "Number 3 of 4. One cell's values scatter about the glass's.", "atoms_in_the_cell": {"Co": 59, "P": 25, "Zr": 15}, "structure": {"method": "A learned potential's quench, relaxed in r²SCAN by VASP.", "cubic_cell_side_angstrom": 10.764, "positions_angstrom": {"Co": [[9.36, 9.6, 0.01], [1.39, 1.48, 7.68], [5.29, 1.54, 6.57], [10.5, 8.1, 8.16], [7.57, 1.36, 5.27], [10.47, 3.68, 5.22], [2.2, 3.68, 8.64], [7.94, 7.75, 0.95], [0.64, 5.22, 1.61], [6.13, 6.65, 10.5], [4.31, 9.51, 3.0], [0.47, 7.15, 3.1], [2.29, 10.64, 3.21], [2.12, 0.9, 0.81], [1.75, 9.75, 6.96], [4.76, 8.59, 0.78], [9.29, 10.08, 8.19], [0.9, 9.23, 1.43], [7.18, 4.23, 1.19], [7.86, 1.65, 7.86], [5.47, 7.33, 2.8], [0.5, 2.32, 10.05], [9.44, 5.59, 9.1], [7.83, 0.36, 1.17], [4.48, 2.41, 9.41], [1.08, 1.92, 4.32], [4.88, 3.54, 2.61], [2.92, 2.83, 6.29], [7.79, 9.34, 4.61], [9.16, 7.09, 4.46], [9.01, 5.9, 2.19], [7.07, 2.12, 2.75], [9.13, 1.33, 10.13], [5.83, 0.26, 4.13], [5.52, 6.9, 8.0], [0.09, 8.4, 5.46], [5.32, 9.04, 9.11], [4.49, 4.89, 9.36], [6.75, 3.51, 6.39], [2.29, 8.02, 8.9], [3.94, 8.5, 7.15], [7.45, 10.56, 9.49], [0.78, 5.83, 8.09], [3.63, 0.3, 7.75], [5.03, 6.74, 5.29], [0.76, 6.0, 5.48], [7.18, 7.5, 6.13], [9.36, 2.34, 3.71], [9.34, 9.17, 2.5], [3.95, 10.28, 5.4], [10.29, 3.43, 7.89], [6.8, 2.03, 10.43], [6.66, 9.44, 2.39], [9.6, 4.15, 0.41], [4.65, 5.52, 1.13], [3.8, 10.56, 10.03], [3.76, 1.75, 4.29], [4.66, 4.22, 5.16], [2.28, 5.9, 10.11]], "P": [[8.95, 8.67, 6.42], [2.19, 0.75, 5.71], [7.66, 7.55, 3.07], [2.42, 2.07, 2.62], [8.77, 2.92, 6.22], [4.68, 3.55, 7.5], [5.55, 8.77, 4.71], [6.36, 5.57, 6.5], [10.13, 1.28, 8.24], [10.21, 5.23, 3.8], [5.29, 3.5, 0.38], [8.51, 2.5, 1.18], [0.54, 9.34, 3.6], [1.23, 4.13, 6.63], [8.19, 5.83, 0.09], [2.97, 9.72, 1.18], [1.5, 7.58, 6.87], [8.22, 0.27, 3.39], [2.52, 1.58, 9.53], [5.71, 0.78, 8.83], [4.32, 5.65, 3.47], [6.72, 9.3, 0.21], [4.11, 7.12, 9.85], [5.81, 2.51, 4.47], [0.53, 4.55, 9.93]], "Zr": [[2.15, 4.39, 3.91], [10.13, 0.28, 5.58], [9.11, 5.66, 6.6], [2.67, 7.06, 1.61], [2.76, 7.98, 4.6], [4.89, 0.92, 1.53], [7.92, 7.76, 8.85], [10.59, 0.88, 1.94], [3.32, 5.74, 7.03], [6.58, 10.03, 6.87], [7.04, 5.01, 3.82], [0.89, 10.2, 9.65], [7.06, 4.3, 8.94], [2.67, 3.63, 0.61], [10.57, 7.24, 0.12]]}}, "density": {"method": "The volume that VASP's r²SCAN gave after the learned potential's quench.", "known_error": "Against 31 measured amorphous metals it was 3% high on average, and its root-mean-square error in a change was 9%.", "g_per_cm3": 7.48}}